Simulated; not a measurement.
{"material": "amorphous Zr₇₀B₃₀", "nominal_atomic_percent": {"B": 30.0, "Zr": 70.0}, "how_its_cells_were_made": "The learned potential PET-MAD-S 1.6 cooled 6 melts of about 100 atoms (starting temperature 3700 to 3900 K) at 100 to 110 K/ps, with its pressure corrected to DFT's, to 45% of their starting temperature, and then to 300 K in a few ps. VASP, in r²SCAN at one k-point, without spin, then relaxed each glass's atoms and volume at 0 K. So fast a quench leaves more disorder than a real glass has, and the composition may really crystallise or unmix.", "cell": "Number 1 of 6. One cell's values scatter about the glass's.", "atoms_in_the_cell": {"B": 30, "Zr": 70}, "structure": {"method": "A learned potential's quench, relaxed in r²SCAN by VASP.", "cubic_cell_side_angstrom": 12.169, "positions_angstrom": {"B": [[6.16, 4.28, 0.78], [10.28, 10.24, 7.24], [5.77, 3.2, 11.67], [10.93, 0.86, 5.83], [9.47, 4.84, 4.57], [7.4, 5.48, 0.95], [12.02, 4.5, 9.66], [6.89, 8.45, 7.3], [7.47, 0.59, 7.2], [2.3, 9.54, 0.47], [5.94, 11.46, 1.82], [10.62, 7.0, 2.24], [10.12, 9.08, 8.52], [3.23, 1.95, 1.52], [3.16, 0.85, 9.07], [7.41, 6.86, 6.88], [6.56, 11.49, 6.6], [6.94, 1.98, 8.0], [5.19, 4.1, 6.56], [11.8, 5.76, 1.96], [4.94, 11.66, 0.47], [0.63, 11.16, 3.14], [7.73, 9.51, 4.48], [1.52, 5.25, 5.04], [10.82, 2.46, 0.67], [11.49, 3.46, 8.33], [10.7, 11.91, 7.11], [7.06, 9.86, 6.07], [9.65, 8.14, 1.34], [9.03, 12.11, 10.29]], "Zr": [[2.12, 10.83, 8.05], [4.77, 3.09, 8.78], [6.12, 1.95, 5.67], [5.65, 8.49, 9.77], [1.8, 9.0, 2.83], [3.01, 11.71, 1.85], [5.88, 8.02, 4.9], [1.71, 2.94, 9.68], [2.75, 7.91, 8.47], [11.06, 2.1, 10.45], [2.27, 6.23, 2.34], [11.4, 7.05, 9.82], [11.69, 3.44, 5.57], [10.83, 0.66, 3.26], [1.07, 9.2, 10.4], [3.61, 0.66, 6.58], [1.17, 1.03, 4.55], [8.41, 3.2, 0.4], [12.09, 8.36, 7.15], [2.78, 3.55, 6.28], [7.07, 5.2, 5.3], [3.82, 1.82, 3.79], [0.17, 10.85, 0.75], [0.48, 1.25, 7.63], [6.31, 5.38, 10.82], [11.1, 11.2, 9.34], [4.84, 9.34, 1.49], [10.44, 3.82, 2.62], [7.38, 1.92, 10.31], [3.76, 10.52, 10.87], [8.35, 7.36, 9.11], [5.54, 0.07, 8.76], [5.71, 11.12, 4.24], [7.81, 0.86, 2.91], [9.67, 6.03, 0.19], [8.82, 11.54, 5.47], [0.75, 5.42, 7.51], [11.97, 10.75, 5.48], [10.69, 9.47, 3.13], [2.35, 5.53, 10.05], [5.66, 1.73, 1.44], [2.77, 10.41, 4.99], [3.36, 7.5, 11.84], [8.96, 2.54, 5.21], [9.68, 0.31, 0.41], [7.3, 4.37, 8.05], [9.82, 5.47, 6.87], [6.96, 11.17, 11.59], [1.29, 3.83, 3.1], [0.21, 4.57, 12.11], [0.14, 7.75, 0.71], [8.11, 10.53, 8.41], [2.71, 7.28, 5.5], [5.46, 6.35, 2.06], [11.65, 6.47, 4.36], [0.89, 1.72, 1.01], [9.82, 9.47, 11.39], [8.45, 6.94, 3.15], [7.95, 10.0, 2.14], [9.51, 1.69, 7.96], [5.04, 6.29, 7.56], [9.54, 4.51, 9.74], [1.34, 0.13, 10.62], [3.63, 4.09, 0.63], [4.84, 9.78, 7.13], [4.06, 1.39, 11.33], [7.34, 7.93, 0.03], [9.12, 8.44, 6.09], [7.2, 3.9, 2.98], [4.31, 4.7, 4.24]]}}, "density": {"method": "The volume that VASP's r²SCAN gave after the learned potential's quench.", "known_error": "Against 31 measured amorphous metals it was 3% high on average, and its root-mean-square error in a change was 9%.", "g_per_cm3": 6.18}, "resistivity": {"method": "Calculated by the Kubo–Greenwood formula, in r²SCAN without spin, by our plane-wave PAW DFT code, at 500 eV on a shifted 3×3×3 mesh. The formula's delta function is broadened to a half-width of 0.1 eV at 1/e of its height. The conductivity is averaged over the axes. The structure is VASP's relaxed one, with no thermal motion, so the temperature enters only by the Fermi function. Spin–orbit coupling, localisation beyond the cell, and a real sample's impurities, voids and surfaces are left out.", "known_error": "It narrowly missed our bar on 93 measured amorphous metals with under 40% of Mn, Fe and Co. It was about 10% low on average, and the root-mean-square error of the logarithm was 26% (32% among films), against 53% for one constant. By a split made afterwards, the 71 that are based on transition metals give 21% against 28%, with 83% of clearly different pairs in the right order, where our bar is 85%. All ten that measure over 300 µΩ cm came out at 0.4 to 0.7 of that. Only one of the 93 held nitrogen, and none was a boride or phosphide of an early transition metal.", "cautions": ["Some of these results are doubtful; see the notes after them."], "at_300_k_microohm_cm": 187.0, "at_other_broadenings_microohm_cm": {"0.05 eV": 207.0, "0.2 eV": 177.0, "0.4 eV": 170.0}, "notes_on_the_results": {"cautions": ["In this cell, the program found no broadening at which the conductivity is level at 300 K.", "Among the checked alloys that were calculated at 100 to 200 µΩ cm, one constant did as well as this method (22%), so a small difference from another such alloy may not be real."]}}, "density_of_states": {"method": "Our sums over the same levels, in r²SCAN without spin, by our plane-wave PAW DFT code, each broadened by exp(−x²/s²) with s = 0.15 eV, and counting both spins.", "known_error": "It wasn't checked against measurements. A measured Sommerfeld coefficient is larger than the bare one, by the electrons' coupling to vibrations and spins.", "at_the_fermi_level_per_ev_and_atom": 0.74}, "run_times": ["r²SCAN ground state and Kubo–Greenwood sums in our DFT code (100 atoms): 240 s on 16 vCPUs (AMD EPYC)."]}